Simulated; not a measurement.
{"formula": "KCeBr4", "space_group": "C2/m", "property": "band gap", "method": {"name": "HSE06, without phonons or spin–orbit coupling", "program": "dft", "known_error": "We have no test on such magnets, and in our tests on 44 magnetic insulators of 3d metals HSE06 missed the measured gap by 0.7 eV on average."}, "notes": ["The least direct gap is taken within one spin.", "Coordinates of k are in the reciprocal axes of the conventional cell.", "The remaining notes are on the crystal's structure and ground state.", "r²SCAN leaves the 4f electron of trivalent Ce at the Fermi level, which can make an insulator a metal. A partly filled 4f shell has several states in r²SCAN, and a calculation can end in one that is up to 0.1 eV per atom above the lowest.", "r²SCAN+rVV10 can choose the wrong magnetic order, or give one to a crystal that really has none."], "caution": "The crystal's structure or ground state is in some doubt; see the notes after the results.", "values": {"band_gap_eV": 4.25, "gap_type": "indirect", "valence_top_at": "Γ", "conduction_bottom_at": "zone-boundary point k = (1, 0, 0)", "least_direct_gap_eV": 4.31, "least_direct_gap_at": "zone-boundary point k = (1, 0, 0)"}, "structure": {"cell": {"a": 11.896, "b": 4.573, "c": 8.345, "beta": 104.72}, "sites": [["K", "2a", 0, 0, 0], ["Ce", "2d", 0, 0.5, 0.5], ["Br", "4i", 0.1287, 0, 0.4046], ["Br", "4i", 0.3671, 0, 0.1624]], "relaxed_in": "r²SCAN+rVV10", "starting_structure": "a calculated one from the Alexandria database"}, "ground_state": {"method": "r²SCAN+rVV10", "program": "dft", "energy_above_hull_meV_per_atom": 86, "band_gap_eV": 1.04, "magnetic_order": "ferromagnetic", "kind_of_order_is_decided_in_this_method": false}, "notes_on_the_results": {"notes": ["Both edges belong to the majority spin.", "The remaining notes are on the crystal's structure and ground state.", "Started from a learned potential's guess instead, DFT relaxes the crystal into another form, with space group C2/m and 33.86 Å³ per atom, which is 7 meV per atom lower, and which the energy above the hull doesn't count.", "The magnetic order is undecided, since the lowest states are too close to rank with confidence.", "The magnetic order is in doubt, since the runs that ranked the orders may have filled the orbitals differently.", "An earlier run with moments ended about 30 meV per atom below the ground state that is given, in a state of the electrons that the final runs didn't find again. So the crystal's energy is probably too high by about that, and the differences between its magnetic orders are in doubt."]}, "run_times": {"this_property": ["HSE06 single point with band energies (6 atoms, 36 k-points, bands at 5 k-points, spin-polarised): 63 s on 16 vCPUs (AMD EPYC)."]}}